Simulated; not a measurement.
{"formula": "Ni31Si12", "space_group": "P321", "property": "relaxed structure and ground state", "method": {"name": "LDA", "program": "dft", "in_general": "The crystal is relaxed with density functional theory in a plane-wave PAW code, using LDA, the local density approximation, with spin. DFT starts from a learned potential's guess (PET-MAD or PET-OMat) where that lies near the starting structure, and from the starting structure too where the guess goes far. A few collinear magnetic orders are tried wherever a moment survives, and the relaxation keeps the starting symmetry unless such an order lowers it. All this is at 0 K, for perfectly ordered crystals, without zero-point energy, spin–orbit coupling, a Hubbard U or long-range dispersion forces.", "caveats": ["Its PAW files were made for PBE, and in tests two programs' LDA formation energies typically differed by 0.01 eV per atom, and by 0.02 in oxides."]}, "values": {"volume_Å3_per_atom": 10.3, "density_g_per_cm3": 8.08, "formation_energy_eV_per_atom": -0.572, "band_gap_eV": 0.0, "magnetic_order": "none"}, "structure": {"cell": {"a": 6.528, "c": 12.002}, "sites": [["Ni", "1a", 0, 0, 0], ["Ni", "2c", 0, 0, 0.4026], ["Ni", "2d", "1/3", "2/3", 0.0671], ["Ni", "2d", "1/3", "2/3", 0.5721], ["Ni", "6g", 0.0337, 0.3582, 0.1951], ["Ni", "6g", 0.0369, 0.7023, 0.6976], ["Ni", "6g", 0.0588, 0.6923, 0.9032], ["Ni", "6g", 0.0752, 0.4086, 0.4041], ["Si", "2c", 0, 0, 0.2065], ["Si", "2d", "1/3", "2/3", 0.2748], ["Si", "2d", "1/3", "2/3", 0.7758], ["Si", "3e", 0.3513, 0, 0], ["Si", "3f", 0.6814, 0, 0.5]], "relaxed_in": "LDA", "starting_structure": "a measured one from the Crystallography Open Database", "before_relaxation": {"space_group": "P321", "cell": {"a": 6.671, "c": 12.288}, "sites": [["Ni", "1a", 0, 0, 0], ["Ni", "2c", 0, 0, 0.4049], ["Ni", "2d", "1/3", "2/3", 0.0667], ["Ni", "2d", "1/3", "2/3", 0.5717], ["Ni", "6g", 0.034, 0.358, 0.1935], ["Ni", "6g", 0.038, 0.702, 0.6983], ["Ni", "6g", 0.064, 0.691, 0.9046], ["Ni", "6g", 0.079, 0.413, 0.4036], ["Si", "2c", 0, 0, 0.213], ["Si", "2d", "1/3", "2/3", 0.274], ["Si", "2d", "1/3", "2/3", 0.775], ["Si", "3e", 0.349, 0, 0], ["Si", "3f", 0.682, 0, 0.5]]}}, "measured": ["Measured at an unlisted temperature: a = 6.671 Å and c = 12.288 Å (Frank and Schubert, Acta Crystallographica B 27, 916, 1971; COD 2106046). The relaxed volume is 6.5% smaller. In the measured cell, the relaxed fractional coordinates put every atom within 0.08 Å of its measured place."], "notes_on_the_results": {"notes": ["Relaxed Ni₃₁Si₁₂: space group P321, 43 atoms in the primitive cell, 10.30 Å³ per atom, 8.08 g/cm³", "Neighbours: Ni1 has 5 Si (3 at 2.29 and 2 at 2.48 Å) and 6 Ni at 2.51 Å. Ni2 has 7 Ni (1 at 2.34, 3 at 2.40 and 3 at 2.46 Å) and 4 Si (1 at 2.35 and 3 at 2.39 Å). Ni3 has 4 Si (3 at 2.27 and 1 at 2.49 Å) and 9 Ni (3 at 2.48, 3 at 2.51 and 3 at 2.72 Å). Ni4 has 4 Si (3 at 2.39 and 1 at 2.45 Å) and 9 Ni (3 at 2.48, 3 at 2.55 and 3 at 2.63 Å). Ni5 has 4 Si (1 at 2.20, 1 at 2.24 and 2 at 2.35 Å) and 8 Ni at 2.41 to 2.63 Å [anticuboctahedron]. Ni6 has 4 Si at 2.27 to 2.44 Å and 9 Ni at 2.40 to 2.72 Å. Ni7 has 5 Si at 2.28 to 2.80 Å and 8 Ni at 2.41 to 2.72 Å. Ni8 has 3 Si (1 at 2.26, 1 at 2.29 and 1 at 2.37 Å) and 8 Ni at 2.45 to 2.72 Å. Si1 has 11 Ni at 2.24 to 2.59 Å. Si2 has 10 Ni at 2.20 to 2.49 Å. Si3 and Si5 have 10 Ni at 2.26 to 2.45 Å. Si4 has 11 Ni (9 at 2.27 to 2.37 and 2 at 2.80 Å). The shortest Si–Si distance is 3.38 Å.", "Formation energy: −0.572 eV per atom, from ferromagnetic fcc Ni (space group Fm-3m) and Si (space group Fd-3m).", "Magnetism: no moments. No lower state came from starting with parallel spins.", "Band gap (LDA): none, so it is a metal. The density of states at the Fermi level, averaged over about 0.1 eV, is 0.57 per eV per atom."]}, "run_times": {"this_calculation": ["The learned potential PET-OMat, first guess at the structure, which DFT may not use (43 atoms): 7 s on 4 vCPUs (AMD EPYC).", "LDA single point (43 atoms, 36 k-points, spin-polarised): 85 s on 4 vCPUs (Intel Xeon).", "LDA single point, 4 runs (43 atoms): from 23 s (108 k-points, light settings) to 2.3 min (108 k-points, spin-polarised, light settings) on 16 vCPUs, summing to 4.6 min.", "LDA relaxation (43 atoms, 108 k-points, 5 steps): 49 s on 16 vCPUs (Intel Xeon).", "LDA single point with band energies (43 atoms, 144 k-points, bands at 69 k-points): 4.9 min on 16 vCPUs (Intel Xeon).", "Together these used 2.8 vCPU-hours."]}}